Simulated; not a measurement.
{"material": "amorphous Zr₀.₉Ti₀.₁O₂ on monolayer MoSe₂", "family": "amorphous insulators on monolayer channels", "design": {"channel": "MoSe2", "host": "Zr", "guest": "Ti", "share": 0.1, "nitrogen": 0}, "what": "one periodic stack of amorphous Zr₀.₉Ti₀.₁O₂ and monolayer MoSe₂, with two interfaces", "formula": "Mo12Ti4Zr36H8O84Se24", "method": "A stack is periodic, with one perfect trigonal prismatic sheet of 12 formula units between the two faces of a film of the insulator. The film was melted and quenched alone by the learned potential PET-MAD, with every mass set to 25 u, and four hydrogens on each face, which extra anions balance (two H₂O in an oxide). Restraints kept it within 21 Å, the anions apart, and each hydrogen on an anion near its face. That potential, with D3's dispersion, laid the sheet on the film and set the stack's height. Then r²SCAN+rVV10 relaxed its atoms for up to about eight steps at Γ, and r²SCAN at one other k-point lined up the sheet and the film's middle by the potentials at their atoms. The insulator's edges are medians over 6 cells of the glass alone, which PET-MAD quenched and r²SCAN relaxed. They are from PBE0 with 1/ε∞ of exact exchange, in one snapshot of PET-MAD's zero-point and 300 K vibrations. The sheet is cut from the 2H crystal, as r²SCAN+rVV10 relaxes that. Its edges are the free sheet's in HSE06, each moved as spin–orbit coupling moves r²SCAN's. The code is our DFT code, but for the crystal, the spin–orbit shifts and the glass's ε∞, which are VASP's.", "check_against_measurements": {"summary": "This method failed its check, against 20 barriers for holes by photoemission on MoS₂ and WS₂ of one or more layers. A change of insulator was 1.31 eV off (root mean square), where 0.5 was allowed and predicting no change gives 1.28. The values were 1.0 eV off, and the worst, one each of TiO₂ and ZnO, 2.5 eV. Three changes of channel on silica were 0.95 eV off, against 0.57. Six conduction edges by internal photoemission were from 0.4 eV too low to 1.4 eV too high. These figures are from before hydrogen was tethered to the anions in the melt. The channel's gap, which the barrier for electrons subtracts, is unchecked, as are the density, the permittivity and the bonds.", "properties": {}}, "caveats": ["The barriers rest on the dipoles of the film's faces, which the potential and the assumed amount of hydrogen set, and the standard errors leave that out. The potential feels no long-range field, and nothing keeps a film unpolarised. So a stack's barriers are for the film's middle, between faces whose own can differ by 2 eV. An insulator that is grown on a sheet may meet it quite differently, and its screening of the sheet's gap isn't included.", "A stack has a gap if r²SCAN gives it over 0.3 eV at its one k-point. The others are averaged in, and the mean is unsound if they are the majority.", "By our own rule, a cell is partly crystallised if its cations' strongest Bragg peak is over half a perfect crystal's. Glassy ones have 0.15 to 0.4 of it, and some lie between.", "The hybrid's gaps of these glasses can miss those of real films by about 2 eV either way. Silica's is 9.9 eV against a measured 8.9 (Afanas'ev and Stesmans, 2000).", "The quick quench leaves defects in some films, such as molecules of water, or silicon with under four anions."], "this_stack": {"electron_barrier_ev": 1.086, "hole_barrier_ev": 2.64, "r2scan_gap_at_one_k_point_ev": 1.696}, "mean_of_all_stacks": {"electron_barrier_ev": 1.371, "hole_barrier_ev": 2.355, "percent_with_a_gap": 100.0}, "partly_crystallised": false, "strongest_bragg_peak_of_the_cations": 0.263, "closest_pair_across_without_hydrogen": {"atoms": "Se–O", "angstrom": 2.99}, "hydrogens_on_no_anion": 0, "oxygens_with_two_or_more_hydrogens": 1, "quench_ps": 14.7, "structure_from_learned_potential": {"lattice_angstrom": [[11.46, 0.0, 0.0], [-5.73, 9.924, 0.0], [0.0, 0.0, 24.881]], "sites_fractional": [["Mo", 0.1681, 0.6772, 0.066], ["Se", 0.8352, 0.3434, 0.0007], ["Se", 0.8339, 0.3436, 0.1337], ["Mo", 0.3352, 0.0124, 0.0651], ["Se", 0.0008, 0.6766, 0.9999], ["Se", 0.0028, 0.6775, 0.1331], ["Mo", 0.1673, 0.1758, 0.0673], ["Se", 0.8348, 0.8439, 0.001], ["Se", 0.835, 0.842, 0.1339], ["Mo", 0.3352, 0.5105, 0.067], ["Se", 0.9981, 0.1747, 0.0023], ["Se", 0.0016, 0.1764, 0.1345], ["Mo", 0.5028, 0.8442, 0.066], ["Se", 0.1672, 0.5082, 0.0005], ["Se", 0.1688, 0.5114, 0.1331], ["Mo", 0.5031, 0.3434, 0.0669], ["Se", 0.1662, 0.0107, 0.9995], ["Se", 0.1693, 0.0101, 0.1331], ["Mo", 0.6684, 0.6763, 0.067], ["Se", 0.3357, 0.3435, 0.0013], ["Se", 0.3355, 0.3435, 0.1333], ["Mo", 0.8336, 0.009, 0.0683], ["Se", 0.5021, 0.676, 0.0], ["Se", 0.5015, 0.6777, 0.1332], ["Mo", 0.6678, 0.1765, 0.0671], ["Se", 0.3351, 0.8436, 0.9992], ["Se", 0.3367, 0.8473, 0.1303], ["Mo", 0.8351, 0.5105, 0.067], ["Se", 0.5039, 0.1787, 0.9994], ["Se", 0.5002, 0.1759, 0.133], ["Mo", 0.002, 0.8436, 0.0669], ["Se", 0.6693, 0.5104, 0.0004], ["Se", 0.6684, 0.51, 0.1335], ["Mo", 0.0006, 0.3426, 0.0677], ["Se", 0.6703, 0.0112, 0.0004], ["Se", 0.6662, 0.0093, 0.1341], ["Zr", 0.7527, 0.8041, 0.3613], ["O", 0.098, 0.8897, 0.7356], ["O", 0.9804, 0.1645, 0.4697], ["Zr", 0.7232, 0.6016, 0.7053], ["O", 0.4664, 0.1726, 0.7165], ["Zr", 0.7801, 0.3668, 0.6573], ["O", 0.5352, 0.8528, 0.552], ["O", 0.2037, 0.9047, 0.4869], ["O", 0.3734, 0.3453, 0.6953], ["O", 0.6486, 0.4797, 0.5198], ["Zr", 0.3724, 0.3957, 0.5263], ["O", 0.513, 0.2366, 0.3941], ["O", 0.8405, 0.9801, 0.577], ["Zr", 0.4049, 0.0771, 0.3285], ["Zr", 0.3205, 0.2377, 0.4138], ["Zr", 0.0368, 0.2538, 0.3993], ["O", 0.737, 0.2312, 0.8141], ["O", 0.2633, 0.7201, 0.2323], ["O", 0.01, 0.3261, 0.7926], ["O", 0.7864, 0.4841, 0.3305], ["O", 0.1248, 0.1363, 0.377], ["O", 0.6894, 0.0114, 0.483], ["O", 0.8681, 0.2259, 0.6001], ["O", 0.5995, 0.1967, 0.6255], ["O", 0.9936, 0.4724, 0.658], ["O", 0.7821, 0.355, 0.4255], ["O", 0.5933, 0.9658, 0.7612], ["O", 0.6306, 0.6008, 0.3689], ["Zr", 0.4096, 0.5518, 0.3827], ["O", 0.931, 0.6762, 0.5414], ["O", 0.0315, 0.4258, 0.4011], ["O", 0.0612, 0.2821, 0.3069], ["Zr", 0.9021, 0.8285, 0.595], ["O", 0.5953, 0.4582, 0.7657], ["Zr", 0.2031, 0.9102, 0.6714], ["O", 0.3378, 0.8714, 0.3413], ["Zr", 0.1244, 0.2445, 0.8224], ["O", 0.1721, 0.7229, 0.6485], ["Zr", 0.8513, 0.0726, 0.6487], ["O", 0.663, 0.2224, 0.5097], ["O", 0.2181, 0.0134, 0.2939], ["Zr", 0.5688, 0.6944, 0.583], ["O", 0.2062, 0.4209, 0.5313], ["O", 0.0694, 0.8157, 0.3907], ["O", 0.9947, 0.1909, 0.7082], ["O", 0.0821, 0.6538, 0.4495], ["O", 0.9764, 0.4122, 0.5034], ["O", 0.3221, 0.3752, 0.8164], ["Ti", 0.5087, 0.8302, 0.474], ["Zr", 0.6065, 0.0688, 0.5658], ["O", 0.2334, 0.397, 0.4231], ["Zr", 0.5538, 0.0555, 0.6994], ["O", 0.8625, 0.4535, 0.5834], ["O", 0.2966, 0.657, 0.4016], ["O", 0.2498, 0.5235, 0.7334], ["Zr", 0.2672, 0.6848, 0.3098], ["O", 0.8197, 0.1855, 0.2613], ["O", 0.2545, 0.1933, 0.4902], ["O", 0.182, 0.1396, 0.7722], ["O", 0.2714, 0.0888, 0.6317], ["Zr", 0.2643, 0.8317, 0.4225], ["O", 0.9252, 0.8848, 0.3237], ["Zr", 0.7979, 0.4413, 0.5045], ["O", 0.1299, 0.2148, 0.8997], ["O", 0.3257, 0.7395, 0.4961], ["Zr", 0.6366, 0.8029, 0.7592], ["Zr", 0.7156, 0.392, 0.803], ["O", 0.5468, 0.6396, 0.7131], ["O", 0.4728, 0.9549, 0.4397], ["O", 0.8214, 0.1408, 0.3834], ["O", 0.739, 0.761, 0.5275], ["O", 0.905, 0.6757, 0.6526], ["O", 0.9717, 0.9689, 0.6576], ["O", 0.0154, 0.9468, 0.5224], ["Zr", 0.6541, 0.6123, 0.4672], ["Zr", 0.1634, 0.53, 0.4697], ["O", 0.3869, 0.9184, 0.6644], ["O", 0.1414, 0.6099, 0.5629], ["O", 0.8071, 0.7724, 0.7525], ["O", 0.6819, 0.9007, 0.3178], ["O", 0.5115, 0.2492, 0.2862], ["O", 0.2825, 0.0419, 0.394], ["O", 0.8489, 0.8488, 0.4346], ["Zr", 0.4575, 0.2729, 0.6407], ["O", 0.4112, 0.25, 0.5617], ["O", 0.6471, 0.4372, 0.6518], ["O", 0.5988, 0.7518, 0.8347], ["O", 0.5951, 0.0907, 0.3444], ["O", 0.8295, 0.5993, 0.4435], ["Zr", 0.3218, 0.7767, 0.5874], ["Zr", 0.2509, 0.0482, 0.5474], ["O", 0.7748, 0.2116, 0.7044], ["Zr", 0.9871, 0.9797, 0.7412], ["Zr", 0.9972, 0.7897, 0.4716], ["O", 0.9339, 0.0629, 0.8092], ["O", 0.717, 0.7211, 0.634], ["O", 0.7915, 0.9722, 0.7226], ["Zr", 0.3584, 0.5106, 0.674], ["O", 0.396, 0.3742, 0.3498], ["O", 0.8078, 0.5215, 0.8607], ["O", 0.0765, 0.6052, 0.3243], ["Ti", 0.1026, 0.969, 0.3482], ["Zr", 0.5891, 0.3928, 0.3401], ["O", 0.5725, 0.7481, 0.4244], ["O", 0.3821, 0.5976, 0.3113], ["O", 0.6455, 0.9972, 0.6377], ["Zr", 0.3958, 0.2876, 0.7715], ["Zr", 0.6632, 0.1569, 0.4308], ["O", 0.8121, 0.4715, 0.731], ["Zr", 0.9379, 0.5372, 0.3817], ["Zr", 0.8588, 0.985, 0.4964], ["Ti", 0.0112, 0.6429, 0.6068], ["O", 0.1667, 0.3921, 0.6412], ["Zr", 0.0397, 0.3982, 0.5801], ["Zr", 0.824, 0.1433, 0.7752], ["O", 0.5098, 0.2504, 0.8299], ["O", 0.4019, 0.986, 0.5599], ["O", 0.1086, 0.8608, 0.5962], ["Ti", 0.731, 0.0753, 0.3198], ["Zr", 0.0676, 0.3962, 0.7131], ["O", 0.4519, 0.4836, 0.6021], ["O", 0.4665, 0.4321, 0.449], ["O", 0.4841, 0.6086, 0.5113], ["O", 0.4041, 0.6805, 0.6257], ["H", 0.7966, 0.2459, 0.2434], ["H", 0.9853, 0.2628, 0.2826], ["H", 0.1915, 0.7279, 0.2159], ["H", 0.1159, 0.2502, 0.2902], ["H", 0.2128, 0.26, 0.9199], ["H", 0.829, 0.6135, 0.8642], ["H", 0.5065, 0.1664, 0.8371], ["H", 0.5571, 0.6614, 0.8485]]}, "structure_after_r2scan": {"lattice_angstrom": [[11.46, 0.0, 0.0], [-5.73, 9.924, 0.0], [0.0, 0.0, 24.881]], "sites_fractional": [["Mo", 0.141, 0.7251, 0.0713], ["Se", 0.8075, 0.3915, 0.0047], ["Se", 0.8074, 0.3911, 0.1384], ["Mo", 0.308, 0.0602, 0.0707], ["Se", 0.9741, 0.7247, 0.0047], ["Se", 0.9749, 0.7252, 0.1385], ["Mo", 0.1405, 0.2247, 0.0713], ["Se", 0.8077, 0.892, 0.0048], ["Se", 0.8079, 0.8916, 0.1386], ["Mo", 0.3077, 0.5591, 0.0717], ["Se", 0.973, 0.2246, 0.0049], ["Se", 0.9753, 0.2252, 0.1384], ["Mo", 0.4744, 0.8917, 0.0714], ["Se", 0.1408, 0.558, 0.0046], ["Se", 0.1403, 0.5576, 0.138], ["Mo", 0.4755, 0.3921, 0.0716], ["Se", 0.14, 0.0576, 0.0046], ["Se", 0.1413, 0.0587, 0.1381], ["Mo", 0.6411, 0.7251, 0.0716], ["Se", 0.3089, 0.3928, 0.0053], ["Se", 0.3078, 0.3917, 0.1382], ["Mo", 0.8076, 0.0583, 0.0719], ["Se", 0.4745, 0.7251, 0.0047], ["Se", 0.4747, 0.7253, 0.1384], ["Mo", 0.6407, 0.2248, 0.0715], ["Se", 0.3079, 0.8922, 0.0043], ["Se", 0.3082, 0.8953, 0.1368], ["Mo", 0.8079, 0.5583, 0.0717], ["Se", 0.4755, 0.2263, 0.0042], ["Se", 0.4741, 0.225, 0.1382], ["Mo", 0.9743, 0.8915, 0.0716], ["Se", 0.6419, 0.5589, 0.0047], ["Se", 0.6414, 0.5586, 0.1385], ["Mo", 0.974, 0.3913, 0.0715], ["Se", 0.6414, 0.0583, 0.0048], ["Se", 0.64, 0.0578, 0.1385], ["Zr", 0.7603, 0.7886, 0.3591], ["O", 0.105, 0.8786, 0.7339], ["O", 0.9879, 0.1484, 0.4667], ["Zr", 0.7284, 0.587, 0.704], ["O", 0.4714, 0.1582, 0.715], ["Zr", 0.7866, 0.3544, 0.6561], ["O", 0.5422, 0.8398, 0.55], ["O", 0.2099, 0.8902, 0.4857], ["O", 0.3765, 0.3303, 0.6941], ["O", 0.6554, 0.4637, 0.5177], ["Zr", 0.38, 0.3821, 0.5247], ["O", 0.521, 0.2243, 0.3914], ["O", 0.8439, 0.9627, 0.5751], ["Zr", 0.4129, 0.0601, 0.327], ["Zr", 0.3296, 0.2239, 0.4119], ["Zr", 0.0458, 0.2385, 0.3968], ["O", 0.736, 0.214, 0.8107], ["O", 0.3004, 0.7407, 0.235], ["O", 0.0127, 0.3107, 0.79], ["O", 0.794, 0.4706, 0.3297], ["O", 0.1341, 0.1216, 0.3749], ["O", 0.6978, 0.9956, 0.4801], ["O", 0.8774, 0.2102, 0.5973], ["O", 0.6059, 0.1828, 0.6244], ["O", 0.9998, 0.4585, 0.6563], ["O", 0.7898, 0.3386, 0.4238], ["O", 0.6014, 0.9533, 0.7588], ["O", 0.638, 0.5856, 0.3675], ["Zr", 0.4177, 0.537, 0.381], ["O", 0.9386, 0.6618, 0.5398], ["O", 0.0404, 0.411, 0.3993], ["O", 0.0665, 0.2658, 0.3044], ["Zr", 0.9077, 0.8122, 0.5935], ["O", 0.5994, 0.4429, 0.7638], ["Zr", 0.2109, 0.897, 0.6707], ["O", 0.3442, 0.8554, 0.3423], ["Zr", 0.1274, 0.2327, 0.8229], ["O", 0.1789, 0.7092, 0.6475], ["Zr", 0.8582, 0.0569, 0.6469], ["O", 0.6711, 0.207, 0.5082], ["O", 0.2265, 0.9942, 0.2924], ["Zr", 0.5762, 0.6806, 0.5814], ["O", 0.214, 0.4077, 0.5292], ["O", 0.0771, 0.8021, 0.3895], ["O", 0.0051, 0.1741, 0.7059], ["O", 0.0897, 0.6397, 0.4473], ["O", 0.9838, 0.3987, 0.5015], ["O", 0.3245, 0.3612, 0.8158], ["Ti", 0.5153, 0.8149, 0.4722], ["Zr", 0.6133, 0.055, 0.5647], ["O", 0.2415, 0.3806, 0.421], ["Zr", 0.5607, 0.0435, 0.6979], ["O", 0.8691, 0.4384, 0.5818], ["O", 0.3051, 0.6421, 0.4003], ["O", 0.2534, 0.5047, 0.7321], ["Zr", 0.2759, 0.6707, 0.3088], ["O", 0.8272, 0.1772, 0.2613], ["O", 0.2637, 0.1794, 0.4879], ["O", 0.1872, 0.1261, 0.773], ["O", 0.2764, 0.0742, 0.6302], ["Zr", 0.2713, 0.818, 0.4219], ["O", 0.934, 0.8698, 0.3227], ["Zr", 0.8045, 0.4251, 0.5026], ["O", 0.121, 0.212, 0.901], ["O", 0.3322, 0.7248, 0.4947], ["Zr", 0.6445, 0.7897, 0.7583], ["Zr", 0.7191, 0.3776, 0.8021], ["O", 0.5522, 0.6252, 0.7123], ["O", 0.4797, 0.941, 0.4394], ["O", 0.8302, 0.1259, 0.3811], ["O", 0.7466, 0.7448, 0.526], ["O", 0.9096, 0.6581, 0.6508], ["O", 0.9763, 0.952, 0.6556], ["O", 0.0227, 0.9326, 0.5211], ["Zr", 0.6616, 0.5965, 0.4653], ["Zr", 0.1707, 0.5154, 0.468], ["O", 0.395, 0.9046, 0.6629], ["O", 0.1483, 0.5966, 0.5615], ["O", 0.8123, 0.7587, 0.7503], ["O", 0.6911, 0.8863, 0.316], ["O", 0.5212, 0.2298, 0.2839], ["O", 0.2907, 0.0275, 0.3924], ["O", 0.8553, 0.8328, 0.433], ["Zr", 0.4627, 0.2592, 0.6398], ["O", 0.4167, 0.2363, 0.5609], ["O", 0.6517, 0.4226, 0.6505], ["O", 0.6163, 0.7555, 0.8348], ["O", 0.6018, 0.0721, 0.345], ["O", 0.8374, 0.5834, 0.442], ["Zr", 0.3286, 0.7632, 0.5863], ["Zr", 0.256, 0.0332, 0.5463], ["O", 0.7849, 0.1989, 0.7021], ["Zr", 0.9948, 0.9695, 0.7398], ["Zr", 0.0037, 0.7744, 0.4702], ["O", 0.9387, 0.05, 0.8076], ["O", 0.7228, 0.7061, 0.6326], ["O", 0.7985, 0.9592, 0.7208], ["Zr", 0.3648, 0.4977, 0.6728], ["O", 0.4044, 0.3592, 0.3479], ["O", 0.8171, 0.5047, 0.8591], ["O", 0.0837, 0.5907, 0.3214], ["Ti", 0.1112, 0.9545, 0.3465], ["Zr", 0.5962, 0.3771, 0.3362], ["O", 0.5792, 0.7331, 0.4223], ["O", 0.3858, 0.5786, 0.3097], ["O", 0.6532, 0.9846, 0.6362], ["Zr", 0.3982, 0.2739, 0.7709], ["Zr", 0.6723, 0.1408, 0.4293], ["O", 0.8156, 0.4563, 0.7296], ["Zr", 0.947, 0.522, 0.3796], ["Zr", 0.8661, 0.9693, 0.4948], ["Ti", 0.0182, 0.6282, 0.6056], ["O", 0.1733, 0.3788, 0.6391], ["Zr", 0.0461, 0.3844, 0.5785], ["Zr", 0.8261, 0.1275, 0.7742], ["O", 0.513, 0.2393, 0.8293], ["O", 0.4079, 0.9725, 0.5588], ["O", 0.1157, 0.8459, 0.595], ["Ti", 0.7386, 0.061, 0.3182], ["Zr", 0.0718, 0.3778, 0.7109], ["O", 0.4587, 0.4705, 0.6007], ["O", 0.4738, 0.4191, 0.4472], ["O", 0.4924, 0.5952, 0.5096], ["O", 0.4108, 0.6666, 0.6238], ["H", 0.8018, 0.2355, 0.2431], ["H", 0.9919, 0.2495, 0.2797], ["H", 0.2434, 0.7736, 0.2214], ["H", 0.1297, 0.2476, 0.2858], ["H", 0.2006, 0.2617, 0.9227], ["H", 0.8555, 0.5982, 0.8679], ["H", 0.5059, 0.1559, 0.841], ["H", 0.5857, 0.6778, 0.8575]]}, "definitions": "The barrier for holes is the channel's valence edge less the insulator's, and that for electrons is the insulator's conduction edge less the channel's. By our own rule, the glass's valence edge passes over one filled level for every 20 anions, which in oxides usually puts it 0.2 to 0.7 eV under the highest, and with nitrogen can put it further. Its conduction edge passes over up to as many empty levels that are spread over fewer than ten atoms.", "run_times": ["r²SCAN and HSE06 on the channel in our DFT code, 2 runs (3 to 12 atoms): 10 to 58 s each on 16 vCPUs (AMD EPYC).", "melt, quench and vibrations of the glass with PET-MAD, 6 runs (99 atoms): 1,673 to 2,534 s each on 4 vCPUs (AMD EPYC, Intel Xeon).", "r²SCAN relaxation of the glass in our DFT code, 6 runs (99 atoms): 88 to 442 s each on 16 vCPUs (AMD EPYC, Intel Xeon).", "levels of the glass in our DFT code, once with HSE06 and twice with dielectric-dependent PBE0, 6 runs (99 atoms): 208 to 513 s each on 16 vCPUs (AMD EPYC, Intel Xeon).", "melt and quench of the film with PET-MAD, 16 runs (132 atoms): 1,542 to 2,679 s each on 4 vCPUs (AMD EPYC).", "relaxation of the sheet on the film with PET-MAD and D3, 16 runs (168 atoms): 608 to 863 s each on 4 vCPUs (AMD EPYC).", "r²SCAN+rVV10 relaxation of the stack in our DFT code, 16 runs (168 atoms): 90 to 227 s each on 16 vCPUs (AMD EPYC, Intel Xeon)."]}